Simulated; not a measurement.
{"formula": "Ca2Pt2ZnSn3", "space_group": "Cm", "property": "plasma frequency and Fermi velocity", "method": {"name": "r²SCAN", "program": "The DFT code and BoltzTraP2 26.3.1", "known_error": "In our tests on 28 metals, its plasma frequencies missed the measured ones by 13% in the median and were mostly too high, most of all in the magnets Fe and FeSn, at 1.7 and 2.6 times the measured."}, "notes": ["BoltzTraP2 interpolated the bands from 353 irreducible k-points. The sums over the Fermi surface are at 300 K, without spin–orbit coupling. The plasma frequency is Drude's, unscreened. All electrons are taken to have one mean free path λ, which isn't calculated. Correlations that make electrons heavier are left out."], "values": {"plasma_frequency_eV": 4.02, "rms_fermi_velocity_1e5_m_per_s": 6.79, "resistivity_times_mean_free_path_1e-16_ohm_m2": 22.4, "lowest_plasma_frequency_eV": 3.37, "highest_plasma_frequency_eV": 4.91, "resistivity_times_mean_free_path_along_best_axis_1e-16_ohm_m2": 15.3, "resistivity_times_mean_free_path_along_worst_axis_1e-16_ohm_m2": 32.8}, "structure": {"cell": {"a": 10.742, "b": 4.397, "c": 7.369, "beta": 90.26}, "sites": [["Ca", "2a", 0, 0, 0], ["Ca", "2a", 0.1432, 0, 0.4733], ["Pt", "2a", 0.2771, 0, 0.9972], ["Pt", "2a", 0.8572, 0, 0.4946], ["Zn", "2a", 0.7217, 0, 0.1906], ["Sn", "2a", 0.429, 0, 0.6981], ["Sn", "2a", 0.4301, 0, 0.2898], ["Sn", "2a", 0.7071, 0, 0.7992]], "relaxed_in": "r²SCAN", "starting_structure": "a calculated one from the Open Quantum Materials Database"}, "ground_state": {"method": "r²SCAN", "program": "dft", "energy_above_hull_meV_per_atom": 12, "magnetic_order": "none"}, "notes_on_the_results": {"notes": ["The plasma frequency is 4.91 eV along b, 3.60 at 6° from the normal to the bc plane and 3.37 at 6° from c, with a root mean square of 4.02. On their own k-mesh, these sums have 0.29 states per eV and atom at the Fermi level.", "The resistivity times λ is 15.3 × 10⁻¹⁶ Ω m² along b, 26.3 at 2° from a and 32.8 at 2° from the normal to the ab plane, with a harmonic mean of 22.4."]}, "run_times": {"this_property": ["r²SCAN single point with band energies, 3 runs (8 atoms, 288 k-points): from 12 s (bands at 134 k-points) to 30 s (bands at 353 k-points) on 16 vCPUs (AMD EPYC), summing to 63 s.", "BoltzTraP2, band interpolation and Boltzmann transport, 2 runs (8 atoms, 5 bands): 7 s (134 irreducible k-points) and 8 s (353 irreducible k-points) on 4 vCPUs (AMD EPYC).", "Together these used 18 vCPU-minutes."]}}